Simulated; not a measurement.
{"formula": "Ca3Mg2Cu2Sb4", "space_group": "P-3m1", "property": "effective masses", "method": {"name": "r²SCAN+rVV10 without spin–orbit coupling or phonons, as the bare bands' conductivity masses, averaged over each edge's carriers at 300 K", "program": "The DFT code and BoltzTraP2 26.3.1", "known_error": "In our tests against HSE06 with spin–orbit coupling, r²SCAN's mean masses were 8% off for the electrons of 12 semiconductors and 13% off for the holes of nine, which were mostly too light."}, "notes": ["A carrier's mass is the harmonic mean over directions.", "The distance to the next band is the least at one k-point, among the states within 0.1 eV of the edge.", "Spin–orbit coupling on its heavy atoms can change the masses markedly.", "Spin–orbit coupling splits a degenerate valence top, and can make the holes' density-of-states mass lighter.", "The remaining notes are on the crystal's structure and ground state.", "With spin–orbit coupling a gap in r²SCAN+rVV10 is usually too narrow, so it needn't be nearer the real one than the gap without."], "caution": "The crystal's structure or ground state is in some doubt; see the notes after the results.", "structure": {"cell": {"a": 4.508, "c": 15.697}, "sites": [["Ca", "1a", 0, 0, 0], ["Ca", "2c", 0, 0, 0.2564], ["Mg", "2d", "1/3", "2/3", 0.4381], ["Cu", "2d", "1/3", "2/3", 0.8702], ["Sb", "2d", "1/3", "2/3", 0.1278], ["Sb", "2d", "1/3", "2/3", 0.6244]], "relaxed_in": "r²SCAN+rVV10", "starting_structure": "a calculated one from the Alexandria database"}, "values": {"electron_mass_mₑ": 0.36, "electron_masses_by_direction_mₑ": {"in the ab plane": 0.25, "along c": 2.1}, "electron_density_of_states_mass_mₑ": 1.3, "effective_density_of_conduction_states_at_300_K_per_cm3": 3.7e+19, "conduction_bottom_at": "M", "distance_to_the_next_conduction_band_eV": 0.18, "hole_mass_mₑ": 0.22, "hole_masses_by_direction_mₑ": {"in the ab plane": 0.15, "along c": 2.4}, "hole_density_of_states_mass_mₑ": 0.52, "effective_density_of_valence_states_at_300_K_per_cm3": 9.4e+18, "valence_top_at": "Γ", "distance_to_the_next_valence_band_eV": 0.0}, "ground_state": {"method": "r²SCAN+rVV10", "program": "dft", "energy_above_hull_meV_per_atom": 13, "magnetic_order": "none"}, "notes_on_the_results": {"notes": ["Two bands meet at the valence top.", "The remaining notes are on the crystal's structure and ground state.", "In r²SCAN+rVV10, a gap as narrow as this crystal's is often half the real one, or less."]}, "run_times": {"this_property": ["r²SCAN+rVV10 single point with band energies (11 atoms, 98 k-points, bands at 27 k-points): 18 s on 4 vCPUs (AMD EPYC).", "r²SCAN+rVV10 single point with band energies, 5 runs (11 atoms, 98 k-points): from 15 s (bands at 151 k-points) to 20 s (bands at 254 k-points) on 16 vCPUs (AMD EPYC), summing to 85 s.", "BoltzTraP2, band interpolation and Boltzmann transport (11 atoms, 7 bands, 641 irreducible k-points): 22 s on 4 vCPUs (AMD EPYC).", "Together these used 25 vCPU-minutes."]}}